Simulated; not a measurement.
{"material": "amorphous B₅₃Mg₄₇ oxynitride with 32% N", "nominal_atomic_percent": {"B": 25.35, "Mg": 22.48, "N": 16.69, "O": 35.47}, "how_its_cells_were_made": "The learned potential PET-MAD-S 1.6 cooled 6 melts of about 101 atoms (starting temperature 2600 to 3200 K) at 71 to 89 K/ps, with its pressure corrected to DFT's, to 45% of their starting temperature, and then to 300 K in a few ps. VASP, in r²SCAN+rVV10 without spin, then relaxed each glass's atoms and volume at 0 K. Springs kept the hot anions from pairing. So fast a quench leaves more disorder than a real glass has, and the composition may really crystallise or unmix.", "caution": "Some of these results are doubtful; see the notes after them.", "cell": "Number 5 of 6. One cell's values scatter about the glass's.", "atoms_in_the_cell": {"B": 27, "Mg": 22, "N": 17, "O": 37}, "structure": {"method": "A learned potential's quench, last relaxed in r²SCAN+rVV10 by our DFT code.", "cubic_cell_side_angstrom": 10.248, "positions_angstrom": {"B": [[5.01, 1.84, 5.37], [1.12, 9.73, 4.78], [8.68, 6.74, 8.05], [8.5, 2.47, 1.53], [6.33, 7.31, 4.49], [9.16, 5.54, 10.21], [7.23, 2.48, 9.67], [10.23, 6.0, 6.3], [0.05, 8.26, 1.52], [1.0, 1.98, 4.99], [1.98, 3.85, 3.52], [4.37, 6.72, 3.09], [7.42, 7.27, 10.08], [0.8, 3.66, 6.04], [6.06, 3.22, 1.38], [3.06, 0.26, 0.57], [3.01, 9.01, 4.21], [8.23, 0.82, 5.39], [7.44, 4.21, 3.19], [6.13, 0.92, 0.38], [1.73, 3.57, 8.45], [6.71, 3.98, 7.86], [3.63, 6.64, 8.12], [4.33, 6.44, 5.52], [0.79, 9.42, 9.61], [3.18, 9.56, 8.83], [2.22, 5.48, 6.56]], "Mg": [[4.64, 3.9, 3.88], [9.25, 3.81, 7.97], [6.11, 6.28, 7.58], [4.87, 9.21, 6.19], [0.44, 1.81, 0.24], [2.65, 7.48, 0.31], [10.08, 4.16, 2.41], [8.44, 6.99, 2.59], [0.18, 0.53, 7.49], [5.1, 8.79, 1.85], [8.0, 5.27, 5.26], [3.95, 3.85, 7.51], [8.81, 8.63, 5.67], [9.86, 0.4, 2.96], [6.86, 1.33, 3.42], [3.42, 3.23, 0.84], [8.22, 9.76, 0.18], [1.66, 6.66, 3.71], [1.77, 8.14, 6.96], [3.12, 1.18, 3.11], [5.53, 8.74, 9.23], [6.87, 1.14, 7.46]], "N": [[2.48, 1.34, 1.02], [1.3, 6.34, 5.89], [1.82, 4.14, 7.07], [1.3, 0.79, 4.27], [0.9, 8.46, 0.41], [3.81, 6.06, 4.22], [5.97, 2.35, 0.18], [7.32, 3.16, 2.15], [5.59, 7.21, 5.72], [9.72, 2.16, 2.1], [3.63, 5.97, 6.76], [1.28, 3.33, 4.67], [7.58, 7.45, 8.67], [9.23, 6.91, 6.75], [3.71, 9.42, 0.05], [1.78, 9.67, 8.54], [7.49, 2.86, 8.35]], "O": [[2.41, 6.91, 8.62], [0.13, 7.21, 2.42], [7.71, 7.39, 4.43], [0.6, 2.86, 8.8], [8.35, 2.07, 0.17], [1.65, 8.74, 3.85], [3.77, 7.08, 1.92], [3.89, 9.53, 3.34], [8.41, 0.19, 6.65], [5.02, 1.74, 3.98], [2.84, 3.68, 9.23], [8.59, 5.0, 3.3], [9.28, 5.68, 8.83], [9.81, 4.6, 0.58], [6.22, 0.32, 1.62], [5.55, 4.42, 8.36], [7.71, 2.03, 5.2], [6.57, 0.23, 9.46], [5.48, 0.79, 6.14], [9.86, 4.59, 6.18], [4.76, 6.99, 8.77], [7.35, 4.82, 6.98], [6.5, 4.49, 4.1], [5.03, 3.97, 1.75], [5.7, 7.31, 3.23], [3.17, 8.82, 5.54], [8.41, 10.22, 4.28], [0.47, 9.34, 5.91], [9.17, 9.11, 1.79], [4.53, 3.01, 5.87], [2.99, 3.14, 2.97], [0.4, 2.14, 6.27], [8.22, 6.4, 0.61], [1.51, 4.93, 2.85], [9.91, 0.04, 9.46], [4.2, 9.48, 7.95], [6.61, 8.1, 0.56]]}}, "density": {"method": "The volume that VASP's r²SCAN+rVV10 gave after the learned potential's quench.", "known_error": "It was 4% from the measured density (root mean square) in 45 oxide glasses and dense films.", "g_per_cm3": 2.56}, "thermal_conductivity": {"method": "Calculated by the harmonic theory of Allen and Feldman, in r²SCAN+rVV10 without spin, by our plane-wave PAW DFT code. That relaxed the cell's atoms again at its volume, to 0.003 eV/Å, and found its force constants by perturbation theory, at 500 eV and Γ. They were interpolated to 4×4×4 wavevectors, with the long-ranged forces of the Born charges. A mode's diffusivity sums its couplings to the others by the heat flux, and we gave that sum's delta function a Gaussian's standard deviation of 1.6 meV, which is four spacings of the lower half of the modes. The modes have Bose–Einstein statistics, and the structure is frozen at every temperature. Anharmonicity, the long free paths of sound waves, any electrons' heat and a film's interfaces are left out.", "known_error": "It usually reads low, and it failed its check on films. For about 55 bulk oxide glasses at room temperature, it gave a median 0.8 of the measured value, and 0.65 to 1.1 for eight in ten. About a quarter of those were measured as diffusivities, which we multiplied by our own heat capacities. For 19 oxide and nitride films the median was 0.8 too, but that range was 0.5 to 1.6, and it predicted the changes between one laboratory's films no better than assuming none. In–Zn and In–Ga–Zn oxides read 0.45 to 0.75, and no oxide of Hf or Zr could be checked. Other temperatures are nearly unchecked, and the cold values can be much lower still, as Si₃N₄'s was at 100 K.", "at_300_k_w_per_m_k": 0.943, "along_x_y_and_z_at_300_k_w_per_m_k": [0.934, 0.876, 1.02], "by_temperature_w_per_m_k": {"100 K": 0.47, "150 K": 0.668, "200 K": 0.797, "250 K": 0.882, "300 K": 0.943, "400 K": 1.02, "500 K": 1.07, "600 K": 1.11}}, "dielectric_response": {"method": "Perturbation theory in r²SCAN+rVV10 by our DFT code, on a shifted 2×2×2 mesh, with the ions' part from the harmonic modes at Γ. One soft mode can dominate that part in a cell.", "known_error": "These weren't themselves checked against measurements. In 356 oxide cells both constants were a median 2% above those of a method in VASP, whose static constant erred by about 25% against measured oxides. That one was 1.6 to 1.8 times too high for five of nine films with much La or Zr, and only 0.4 to 0.6 of the four highest measured constants, those of Nb₂O₅, SrTa₂O₆, LaLuO₃ and a bismuth borate.", "electronic_dielectric_constant": 2.94, "static_dielectric_constant": 10.1, "mean_born_charges_e": {"B": 1.92, "Mg": 2.07, "N": -1.98, "O": -1.72}}, "notes_on_the_results": {"caution": ["In this cell, as last relaxed in r²SCAN+rVV10 by our DFT code, boron has only two neighbours within 2 Å at 1 of 27 sites. The learned potential's fast quench often leaves such atoms, which a real glass needn't have. In r²SCAN+rVV10, cells with them typically have a harmonic mode at 1,800 to 2,100 cm⁻¹, which cells without them lack."]}, "run_times": ["r²SCAN+rVV10 relaxation, perturbation theory with a field and Allen–Feldman sums in our DFT code (103 atoms): 398 s on 16 vCPUs (AMD EPYC)."]}